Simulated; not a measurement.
{"formula": "MgTa2O6", "space_group": "P4_2/mnm", "property": "band gap's change with temperature", "method": {"name": "the non-adiabatic theory of Allen, Heine and Cardona, with r²SCAN's electrons and harmonic phonons from displaced atoms in a supercell, and a learned potential's thermal expansion", "program": "VASP 6.6.1, with our DFT code for the Born charges, the electronic permittivity and the expansion's effect on the gap; UPET 0.3.1 for the learned potentials; phonopy 4.13.0 to test the phonons; and our own scripts for the force constants, the longest polar waves, Fröhlich's estimate and the expansion", "known_error": "In our tests on tetrahedral group IV, III–V and II–VI semiconductors, 12 slopes near 300 K were typically 12% off measurement, mostly too gentle, and 15 zero-point shifts 40% off (most against the values in Miglio et al., arXiv:2011.12765), mostly too large in size, but other crystals may err far more: in LiH the method missed nearly all of the gap's measured fall from 0 to 300 K."}, "notes": ["Each shift, and each change of the cell, is from the static crystal, whose atoms are at rest. A band edge's shift is positive upward in energy. The edges' wave vectors are the ground state's, and a real or warm crystal may order its valleys otherwise. Excitons, spin–orbit coupling and the phonons' anharmonicity are left out.", "The thermal expansion is by the quasi-harmonic approximation to first order, in the learned potential PET-OMAD, on a structure that the potential relaxed and DFT didn't. Its strains are put on the cell that is given, and DFT gives their effect on the gap.", "Such potentials' expansions are typically 10 to 20% off measurement, and sometimes far more, and they often err on which axis expands more.", "The phonons were calculated in one supercell, of 72 atoms and with one wave vector for its electrons, and interpolated to a mesh of 18×18×8, with a correction for longer polar waves.", "A broadening of the levels by 20 meV leaves the polar phonons' part of the slope unsure by about 20%, and usually too steep.", "With Ta, spin–orbit coupling can change an edge and its shift.", "Fröhlich's binding, αħω, is what the field of the polar phonons alone would give a carrier at its band edge, and is only for comparison. Its mass is the square of the mean of √m over directions and over the edge's bands, a polar phonon's energy from the edge.", "A band edge's k is in the reciprocal vectors of the cell that is given.", "The gap at 300 K is the ground state's gap without spin–orbit coupling plus the shift, so it has that gap's error.", "The remaining notes are on the crystal's structure and ground state.", "A real form can lie above another if it is made at high pressure or temperature. DFT can also misrank two forms, as r²SCAN puts rutile above anatase, and hcp Co above bcc.", "In a wide-gap oxide of Ti, V, Nb, Ta, Mo or W, the gap in r²SCAN is typically 0 to 15% below the measured edge of absorption, by our tests."], "values": {"slope_at_300_K_meV_per_K": -0.24, "zero_point_shift_meV": -506, "shift_at_300_K_meV": -528, "change_from_0_to_300_K_meV": -22, "band_gap_at_300_K_in_r²SCAN_eV": 2.87, "by_vibrations_at_a_fixed_lattice": {"slope_at_300_K_meV_per_K": -0.2, "zero_point_shift_meV": -484, "shift_at_300_K_meV": -500}, "by_thermal_expansion": {"slope_at_300_K_meV_per_K": -0.05, "zero_point_shift_meV": -22, "shift_at_300_K_meV": -29}, "valence_edge_at_a_fixed_lattice": {"at": "Γ", "slope_at_300_K_meV_per_K": 0.25, "zero_point_shift_meV": 260, "shift_at_300_K_meV": 300}, "conduction_edge_at_a_fixed_lattice": {"at": "a point near k = (0.2, 0, 0)", "slope_at_300_K_meV_per_K": 0.06, "zero_point_shift_meV": -224, "shift_at_300_K_meV": -200}, "frohlich_coupling": {"hole": 3.1, "electron": 3.1}, "frohlich_binding_meV": {"hole": 275, "electron": 276}, "frohlich_mass_m_e": {"hole": 1.9, "electron": 1.9}, "mean_electronic_permittivity": 4.7, "mean_static_permittivity": 28.8, "mean_polar_phonon_meV": 88, "mean_phonon_meV": 48, "rms_displacement_along_one_axis_pm": {"O": {"0 K": 5.3, "300 K": 7.2}, "Mg": {"0 K": 5.0, "300 K": 7.2}, "Ta": {"0 K": 2.8, "300 K": 6.4}}, "volume_change_in_a_learned_potential_percent": {"0 K": 0.69, "300 K": 0.9}, "axes_change_at_300_K_in_a_learned_potential_percent": {"a": 0.27, "c": 0.37}}, "measured": ["Measured: band gap 4.28 eV (absorption edge in optical transmission).", "Measured: optical gap 4.28 eV (at an unstated temperature, from the absorption edge in transmission, on a single crystal).", "Measured: static permittivity 30.3 (ceramic, at microwave frequency).", "Measured: static permittivity 28 (powder, microwave dielectric measurement).", "Measured: static permittivity 30.3 (ceramic, microwave frequency)."], "structure": {"cell": {"a": 4.724, "c": 9.191}, "sites": [["Mg", "2a", 0, 0, 0], ["Ta", "4e", 0, 0, 0.3322], ["O", "4f", 0.3106, 0.3106, 0], ["O", "8j", 0.2977, 0.2977, 0.3244]], "relaxed_in": "r²SCAN", "starting_structure": "a measured one from the Crystallography Open Database"}, "ground_state": {"method": "r²SCAN", "program": "our DFT code", "energy_above_hull_meV_per_atom": 6, "band_gap_eV": 3.4, "band_gap_with_spin_orbit_eV": 3.39, "magnetic_order": "none"}, "notes_on_the_results": {"notes": ["A second learned potential, PET-OMat, gives its own expansion, likewise of a structure that it relaxed, which moves the gap by −22 meV at 0 K and −33 meV at 300 K, with a slope of −0.064 meV/K.", "Halving that mesh moves the shifts at 0 and 300 K by 3 and 5 meV, and the slope by 0.03 meV/K.", "In VASP's runs for the vibrations, the gap between the wave vectors of the ground state's edges is 3.38 eV before any shift.", "The remaining notes are on the crystal's structure and ground state.", "The crystal lies 6 meV per atom above another structure of this formula, one built by analogy with a form of CdTa₂O₆, in space group Pbcn."]}, "run_times": {"this_property": ["Our DFT code, r²SCAN single point, 8 runs (18 atoms): from 8 s to 19 s (both of those: 192 k-points) on 4 vCPUs (AMD EPYC), summing to 1.7 min.", "Our DFT code, r²SCAN DFPT permittivity and Born charges with their ground state (18 atoms, 75 k-points, 144-point k-mesh for the field's response in a reduced basis): 88 s on 16 vCPUs (AMD EPYC).", "The learned potential PET-OMAD, relaxation, and quasi-harmonic phonons in supercells (18-atom unit cell): 2.4 min on 4 vCPUs (Intel Xeon).", "Our DFT code, r²SCAN single point with band energies, 8 runs (18 atoms, 75 k-points): from 4 s (bands at 1 k-point) to 22 s (bands at 32 k-points) on 4 vCPUs, summing to 1.7 min.", "The learned potential PET-MAD, relaxation, and quasi-harmonic phonons in supercells (18-atom unit cell): 4.1 min on 4 vCPUs (AMD EPYC).", "The learned potential PET-OMat, relaxation, and quasi-harmonic phonons in supercells (18-atom unit cell): 3.1 min on 4 vCPUs (AMD EPYC)."]}}